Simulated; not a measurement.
{"material": "amorphous Sr₀.₇Tb₀.₃O₁.₁₅ on 4H-SiC", "family": "amorphous insulators on GaN and silicon carbide", "design": {"channel": "4H-SiC", "host": "Sr", "guest": "Tb", "share": 0.3, "nitrogen": 0}, "what": "one cell of amorphous Sr₀.₇Tb₀.₃O₁.₁₅", "formula": "Sr32Tb14O53", "method": "Quenched from the melt with the learned potential PET-MAD, which also gave the vibrations, and relaxed with its cell in r²SCAN (our DFT code). The gap with vibrations is from one snapshot, so its difference from the gap at rest is noisy. A gap is at Γ. It passes over one filled level for every 20 anions, and up to as many empty ones that are spread over fewer than ten atoms. Our DFT code is version 0.2.0, and VASP is version 6.6.1, in our patched build r10. PET-MAD gives forces in two ways, as the gradient of its energy and by a quicker direct prediction, which needn't agree with it. This cell was quenched with the gradient, and the glasses in the method's own check against measurements with the direct forces. The optical permittivity is from r²SCAN in VASP.", "check_against_measurements": {"summary": "Barriers for holes were compared with 18 photoemission values from three groups, mostly of simple oxides on GaN. A change of insulator within one group's values was 0.63 eV off, against 1.03 eV for predicting no change, but among the metal oxides alone it was hardly better than predicting no change. Barriers for electrons failed the same check (1.6 eV off, no better than no change), and oxynitrides, the interface's own dipole and the other properties are unchecked.", "properties": {"barrier for holes": {"bar": "missed, with an error in a change of 0.63 eV, where 0.5 was allowed and predicting no change gives 1.03", "least_change_taken_as_resolved": "0.65 eV"}}, "failed": {"barrier for electrons": "an error in a change of 1.63 eV, against a bar of 0.50 and 1.60 for predicting no change"}}, "known_limit": "Against 12 measured cases on GaN and SiC, ten of this method's conduction edges were within about 0.8 eV, as often high as low. MgO's was about 3 eV too low, and that of an oxide of Al and Ti 1.5 eV too high. So a change in the barrier for electrons between insulators was no better than predicting none. Where our DFT code holds a lanthanide's 4f shell in the core, it uses pslibrary's PAW files with an added f projector. That projector was set by agreement with VASP, so a repeat in VASP isn't wholly independent.", "caveats": ["The learned potential treated Tb as Y. DFT has Tb with its 4f shell in the core, so the edges leave out any 4f levels.", "By our own rule, a cell is partly crystallised if its cations' strongest Bragg peak is over half a perfect crystal's. Glassy ones have 0.15 to 0.4 of it, and some lie between.", "The hybrid's gaps of these glasses can miss those of real films by about 2 eV either way. Silica's is 9.9 eV against a measured 8.9 (Afanas'ev and Stesmans, 2000), and MgO's barriers on GaN are 2.3 eV for holes and 0.1 for electrons, against a measured 1.2 and 2.8 (Supardan and colleagues, 2019)."], "quench_ps": 13.8, "partly_crystallised": false, "density_g_cm3": 5.254, "optical_permittivity_zz": 3.423, "gap_ev": {"r2scan": 2.787, "hse06": 3.691, "dielectric_dependent_pbe0": 4.762, "dielectric_dependent_pbe0_with_vibrations": 4.518}, "cations": {"Sr": {"anions_around": 5.312, "median_bond_angstrom": 2.523}, "Tb": {"anions_around": 5.357, "median_bond_angstrom": 2.265}}, "largest_force_left_ev_angstrom": 0.034, "structure_from_learned_potential": {"lattice_angstrom": [[12.279, 0.0, 0.0], [0.0, 12.279, 0.0], [0.0, 0.0, 12.279]], "sites_fractional": [["O", 0.5222, 0.7604, 0.3439], ["Sr", 0.2558, 0.8246, 0.4532], ["Sr", 0.1258, 0.3335, 0.6357], ["Sr", 0.0246, 0.4312, 0.1782], ["Tb", 0.4236, 0.8225, 0.2008], ["O", 0.5689, 0.2646, 0.6685], ["Tb", 0.9463, 0.2917, 0.4181], ["Sr", 0.9609, 0.8429, 0.5754], ["Sr", 0.2017, 0.0909, 0.5404], ["Tb", 0.2819, 0.5912, 0.7041], ["O", 0.0831, 0.9863, 0.7242], ["O", 0.6151, 0.697, 0.8226], ["Sr", 0.1438, 0.1099, 0.8972], ["Sr", 0.4557, 0.414, 0.1837], ["O", 0.783, 0.863, 0.909], ["O", 0.8985, 0.4148, 0.55], ["O", 0.6234, 0.4868, 0.2595], ["O", 0.6561, 0.746, 0.5823], ["Sr", 0.9575, 0.748, 0.2518], ["O", 0.3089, 0.2514, 0.6393], ["Sr", 0.2273, 0.6183, 0.2163], ["Sr", 0.9295, 0.5621, 0.6743], ["O", 0.1254, 0.5307, 0.6556], ["O", 0.5511, 0.238, 0.2295], ["O", 0.7553, 0.458, 0.7715], ["Tb", 0.7491, 0.3352, 0.621], ["O", 0.893, 0.7305, 0.7658], ["Tb", 0.2317, 0.8918, 0.7514], ["O", 0.0508, 0.2539, 0.7986], ["Sr", 0.6112, 0.573, 0.6717], ["O", 0.1153, 0.8176, 0.8813], ["O", 0.3122, 0.0133, 0.8473], ["Sr", 0.2467, 0.3074, 0.3279], ["O", 0.0979, 0.929, 0.4529], ["Tb", 0.7158, 0.8244, 0.7441], ["O", 0.0006, 0.9363, 0.1948], ["O", 0.6039, 0.966, 0.7322], ["Sr", 0.6542, 0.8608, 0.0445], ["Tb", 0.6125, 0.1524, 0.0926], ["Tb", 0.6786, 0.8295, 0.4268], ["O", 0.2565, 0.629, 0.4209], ["Tb", 0.3957, 0.0098, 0.0037], ["Sr", 0.0822, 0.6258, 0.9276], ["O", 0.2721, 0.5695, 0.8798], ["Tb", 0.6154, 0.6499, 0.2261], ["O", 0.5736, 0.971, 0.4699], ["Sr", 0.9155, 0.0865, 0.1098], ["O", 0.3035, 0.7548, 0.6579], ["O", 0.2352, 0.0541, 0.0659], ["Sr", 0.5938, 0.3249, 0.8669], ["O", 0.9523, 0.0591, 0.9177], ["O", 0.4749, 0.4279, 0.9831], ["Sr", 0.7555, 0.4341, 0.118], ["O", 0.4234, 0.5148, 0.6294], ["O", 0.4326, 0.6356, 0.1738], ["O", 0.9582, 0.6593, 0.5087], ["O", 0.4961, 0.9954, 0.1644], ["O", 0.8517, 0.3901, 0.2855], ["O", 0.4352, 0.8337, 0.0204], ["Sr", 0.7133, 0.0607, 0.5776], ["O", 0.6501, 0.4533, 0.5203], ["O", 0.8196, 0.9249, 0.4675], ["O", 0.7274, 0.2718, 0.0055], ["O", 0.9196, 0.4867, 0.0021], ["O", 0.4199, 0.3818, 0.4005], ["Sr", 0.8169, 0.5482, 0.4121], ["Sr", 0.9501, 0.0304, 0.3801], ["Sr", 0.4446, 0.5757, 0.4287], ["Sr", 0.7365, 0.0648, 0.8703], ["O", 0.0135, 0.171, 0.5472], ["Sr", 0.4775, 0.0859, 0.3406], ["Tb", 0.0992, 0.5557, 0.4619], ["O", 0.2617, 0.8408, 0.2468], ["Sr", 0.6572, 0.328, 0.3643], ["O", 0.0862, 0.6869, 0.1011], ["Sr", 0.4837, 0.8598, 0.6126], ["O", 0.2938, 0.1246, 0.3712], ["Sr", 0.2901, 0.3998, 0.9646], ["Tb", 0.957, 0.1216, 0.7067], ["O", 0.0206, 0.1911, 0.275], ["Sr", 0.1739, 0.0372, 0.2526], ["O", 0.7618, 0.7159, 0.3061], ["Tb", 0.9526, 0.8908, 0.8447], ["O", 0.0382, 0.5747, 0.2997], ["O", 0.6676, 0.6555, 0.0625], ["O", 0.7349, 0.0334, 0.0838], ["O", 0.3292, 0.9724, 0.6164], ["Sr", 0.7824, 0.6277, 0.911], ["O", 0.7797, 0.2209, 0.4776], ["O", 0.8501, 0.966, 0.7094], ["O", 0.1092, 0.3782, 0.4388], ["Sr", 0.4724, 0.64, 0.9643], ["Sr", 0.4421, 0.1051, 0.7299], ["Sr", 0.8836, 0.331, 0.881], ["O", 0.5203, 0.1331, 0.9381], ["Tb", 0.4412, 0.3463, 0.575], ["O", 0.8015, 0.206, 0.7424], ["O", 0.2394, 0.4191, 0.1525], ["Sr", 0.1472, 0.8637, 0.0723]]}, "structure_after_r2scan": {"lattice_angstrom": [[11.983, -0.09, 0.088], [-0.09, 12.417, 0.258], [0.088, 0.258, 12.49]], "sites_fractional": [["O", 0.52, 0.7587, 0.3485], ["Sr", 0.2538, 0.8223, 0.4516], ["Sr", 0.1332, 0.3323, 0.6374], ["Sr", 0.0186, 0.4297, 0.1823], ["Tb", 0.427, 0.8277, 0.2075], ["O", 0.5665, 0.2641, 0.6795], ["Tb", 0.9451, 0.2965, 0.4242], ["Sr", 0.9597, 0.8497, 0.5741], ["Sr", 0.2012, 0.0885, 0.5368], ["Tb", 0.2755, 0.5899, 0.7083], ["O", 0.0843, 0.9818, 0.7187], ["O", 0.6089, 0.6837, 0.8181], ["Sr", 0.1541, 0.1032, 0.8883], ["Sr", 0.4546, 0.4171, 0.1908], ["O", 0.7771, 0.8579, 0.9097], ["O", 0.8911, 0.427, 0.5388], ["O", 0.6266, 0.496, 0.2734], ["O", 0.66, 0.7477, 0.5825], ["Sr", 0.9704, 0.761, 0.2761], ["O", 0.3105, 0.2418, 0.6365], ["Sr", 0.224, 0.6198, 0.2186], ["Sr", 0.92, 0.5698, 0.6642], ["O", 0.1178, 0.5287, 0.6545], ["O", 0.565, 0.2485, 0.2241], ["O", 0.7561, 0.4574, 0.7666], ["Tb", 0.7434, 0.3337, 0.6242], ["O", 0.8874, 0.731, 0.7616], ["Tb", 0.2327, 0.8863, 0.7494], ["O", 0.0551, 0.2499, 0.8002], ["Sr", 0.6059, 0.5719, 0.6678], ["O", 0.1145, 0.8143, 0.8838], ["O", 0.3196, 0.9973, 0.8476], ["Sr", 0.2361, 0.3021, 0.3286], ["O", 0.0976, 0.9319, 0.4444], ["Tb", 0.709, 0.8202, 0.7467], ["O", 0.0006, 0.9497, 0.1958], ["O", 0.5987, 0.9621, 0.7252], ["Sr", 0.6871, 0.8532, 0.0705], ["Tb", 0.614, 0.1524, 0.0926], ["Tb", 0.6815, 0.8297, 0.4239], ["O", 0.2519, 0.6324, 0.4156], ["Tb", 0.4068, 0.0023, 0.0008], ["Sr", 0.0792, 0.6266, 0.9406], ["O", 0.2681, 0.5691, 0.8834], ["Tb", 0.6142, 0.6527, 0.2225], ["O", 0.5756, 0.9691, 0.4632], ["Sr", 0.9212, 0.0952, 0.0974], ["O", 0.298, 0.7522, 0.6517], ["O", 0.2403, 0.052, 0.0569], ["Sr", 0.5922, 0.323, 0.8693], ["O", 0.959, 0.0482, 0.9151], ["O", 0.4785, 0.4253, 0.9918], ["Sr", 0.7449, 0.4287, 0.118], ["O", 0.4119, 0.5105, 0.6291], ["O", 0.4304, 0.637, 0.1804], ["O", 0.9579, 0.6728, 0.4982], ["O", 0.4873, 0.0062, 0.1711], ["O", 0.8453, 0.3863, 0.2866], ["O", 0.4686, 0.8342, 0.0332], ["Sr", 0.7164, 0.0546, 0.5728], ["O", 0.6261, 0.441, 0.5288], ["O", 0.8236, 0.9305, 0.4621], ["O", 0.7322, 0.2714, 0.0044], ["O", 0.9198, 0.482, 0.0014], ["O", 0.4186, 0.3774, 0.3974], ["Sr", 0.8232, 0.5502, 0.3929], ["Sr", 0.9545, 0.0398, 0.3702], ["Sr", 0.4413, 0.5726, 0.4253], ["Sr", 0.7275, 0.0578, 0.867], ["O", 0.0138, 0.1755, 0.5519], ["Sr", 0.4834, 0.0945, 0.3407], ["Tb", 0.0949, 0.5543, 0.4644], ["O", 0.2557, 0.8408, 0.2423], ["Sr", 0.6545, 0.3311, 0.369], ["O", 0.0809, 0.6929, 0.1089], ["Sr", 0.4816, 0.8592, 0.6056], ["O", 0.2951, 0.1219, 0.3676], ["Sr", 0.2883, 0.4019, 0.974], ["Tb", 0.9573, 0.1219, 0.7116], ["O", 0.0331, 0.2098, 0.2789], ["Sr", 0.1869, 0.035, 0.2449], ["O", 0.7638, 0.7343, 0.2905], ["Tb", 0.951, 0.8866, 0.8401], ["O", 0.0219, 0.5684, 0.3059], ["O", 0.6701, 0.6355, 0.0612], ["O", 0.7395, 0.0338, 0.0822], ["O", 0.3303, 0.9732, 0.6157], ["Sr", 0.779, 0.6169, 0.9056], ["O", 0.775, 0.2244, 0.4853], ["O", 0.8467, 0.967, 0.7088], ["O", 0.1123, 0.38, 0.4468], ["Sr", 0.4775, 0.6433, 0.9703], ["Sr", 0.4425, 0.102, 0.7248], ["Sr", 0.8862, 0.3334, 0.8781], ["O", 0.5265, 0.1308, 0.9372], ["Tb", 0.4463, 0.3492, 0.5737], ["O", 0.8015, 0.2072, 0.7485], ["O", 0.2378, 0.4241, 0.1574], ["Sr", 0.1365, 0.8694, 0.0692]]}, "run_times": ["r²SCAN and HSE06 on the channel's crystal in our DFT code (8 atoms): 8 s on 16 vCPUs (Intel Xeon).", "melt and quench of the insulator on the channel with PET-MAD, 10 runs (266 atoms): 1,150 to 1,817 s each on 16 vCPUs (AMD EPYC).", "r²SCAN relaxation of the stack in our DFT code, 10 runs (362 atoms): 271 to 878 s each on 16 vCPUs (Intel Xeon).", "melt, quench and vibrations of the glass with PET-MAD, on its energy's gradient, 6 runs (99 atoms): 2,943 to 3,031 s each on 4 vCPUs (AMD EPYC).", "r²SCAN relaxation of the glass in our DFT code, 6 runs (99 atoms): 138 to 804 s each on 16 vCPUs (AMD EPYC, Intel Xeon).", "levels of the glass in our DFT code, once with HSE06 and twice with dielectric-dependent PBE0, 6 runs (99 atoms): 271 to 1,131 s each on 16 vCPUs (AMD EPYC, Intel Xeon)."]}